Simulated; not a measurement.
{"formula": "Hf2Nb3Si4", "space_group": "P2_1/c", "property": "plasma frequency and Fermi velocity", "method": {"name": "r²SCAN", "program": "The DFT code and BoltzTraP2 26.3.1", "known_error": "In our tests on 28 metals, its plasma frequencies missed the measured ones by 13% in the median and were mostly too high, most of all in the magnets Fe and FeSn, at 1.7 and 2.6 times the measured."}, "notes": ["BoltzTraP2 interpolated the bands from 1469 irreducible k-points. The sums over the Fermi surface are at 300 K, without spin–orbit coupling. The plasma frequency is Drude's, unscreened. All electrons are taken to have one mean free path λ, which isn't calculated. Correlations that make electrons heavier are left out."], "values": {"plasma_frequency_eV": 3.12, "rms_fermi_velocity_1e5_m_per_s": 4.38, "resistivity_times_mean_free_path_1e-16_ohm_m2": 23.4, "lowest_plasma_frequency_eV": 2.88, "highest_plasma_frequency_eV": 3.41, "resistivity_times_mean_free_path_along_best_axis_1e-16_ohm_m2": 20.0, "resistivity_times_mean_free_path_along_worst_axis_1e-16_ohm_m2": 26.2}, "structure": {"cell": {"a": 6.845, "b": 6.843, "c": 6.683, "beta": 109.33}, "sites": [["Hf", "4e", 0.3111, 0.1712, 0.4377], ["Nb", "2a", 0, 0, 0], ["Nb", "4e", 0.2496, 0.6781, 0.2539], ["Si", "4e", 0.0108, 0.1259, 0.6291], ["Si", "4e", 0.4243, 0.5333, 0.6443]], "relaxed_in": "r²SCAN", "starting_structure": "a calculated one from the Alexandria database"}, "ground_state": {"method": "r²SCAN", "program": "dft", "energy_above_hull_meV_per_atom": 0, "magnetic_order": "none"}, "notes_on_the_results": {"notes": ["The plasma frequency is 3.41 eV along b, 3.05 at 14° from c and 2.88 at 14° from the normal to the bc plane, with a root mean square of 3.12. On their own k-mesh, these sums have 0.32 states per eV and atom at the Fermi level.", "The resistivity times λ is 20.0 × 10⁻¹⁶ Ω m² along b, 24.9 at 13° from [10−1] and 26.2 at 11° from [101], with a harmonic mean of 23.4."]}, "run_times": {"this_property": ["r²SCAN single point with band energies, 8 runs (18 atoms, 150 k-points): from 12 s (bands at 87 k-points) to 63 s (bands at 735 k-points) on 16 vCPUs (AMD EPYC), summing to 5.0 min.", "BoltzTraP2, band interpolation and Boltzmann transport, 4 runs (18 atoms, 6 bands): from 5 s (536 irreducible k-points) to 11 s (1,469 irreducible k-points) on 4 vCPUs (Intel Xeon), summing to 28 s.", "Together these used 82 vCPU-minutes."]}}